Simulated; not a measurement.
{"formula": "Zn2TeSe", "space_group": "P3m1", "property": "point defect", "of": {"defect": "Al on Zn's site", "site": ["Zn", "1b", "1/3", "2/3", 0.4679]}, "method": {"name": "HSE06 supercell at one k-point, with the atoms held where r²SCAN+rVV10 left them after a search in PBEsol, and corrected for its size", "program": "VASP 6.6.1, with our DFT code for the band gap and the permittivities, and pydefect 0.10.1 for the correction"}, "notes": ["Charges from +1 to −1 were calculated, in a supercell of 48 atoms whose images lie 10.7 Å apart. There, at one mean-value k-point, away from Γ, VASP relaxed twelve defect structures with PBEsol, and then, with r²SCAN+rVV10, the best at each charge that the defect held. A relaxation stops, often at its first step in the second functional, once it is predicted to gain under 4 meV more in the first or 8 meV in the second, and that gain is counted. One that runs out of steps may have up to 50 meV left. The size correction (after Kumagai and Oba) uses a static permittivity of 9.7 to 10.1 by axis. Of two sites it is on the one that is lowest at a charge of +1, by 0.10 eV in PBEsol. Its other charges were started only there, and on another site its levels may differ.", "Only the nearest neighbours are listed, so longer bonds may be left out.", "A shallow level's depth isn't the hybrid's own, since the model takes its mass and permittivity from the study in r²SCAN.", "The remaining notes are on the crystal's structure and ground state.", "Without spin–orbit coupling, a narrow gap in r²SCAN+rVV10 of a compound of Sb, Te, Hg or Tl can be too wide as well as too narrow.", "With spin–orbit coupling a gap in r²SCAN+rVV10 is usually too narrow, so it needn't be nearer the real one than the gap without."], "caution": "Some of these results are doubtful; see the notes after them.", "structure": {"cell": {"a": 4.139, "c": 6.809}, "sites": [["Zn", "1a", 0, 0, 0], ["Zn", "1b", "1/3", "2/3", 0.4679], ["Te", "1a", 0, 0, 0.613], ["Se", "1b", "1/3", "2/3", 0.1092]], "relaxed_in": "r²SCAN+rVV10", "starting_structure": "a calculated one from the Alexandria database"}, "values": {"host_band_gap_eV": 1.5, "stable_charges": [1, 0], "transition_levels": [{"charges": "+1/0", "above_valence_band_eV": 1.48, "below_conduction_band_eV": 0.02, "kind": "shallow donor"}]}, "ground_state": {"method": "r²SCAN+rVV10", "program": "our DFT code", "energy_above_hull_meV_per_atom": 36, "magnetic_order": "none"}, "notes_on_the_results": {"notes": ["VASP then ran HSE06 on two of the defect's structures and on the perfect cell, with the atoms held. Those are the states that were stable in r²SCAN or might become so, and the hybrid hasn't tested any other charge. The valence-band top is the perfect cell's highest level, moved by r²SCAN's step from its k-point to the true top, and the gap of 1.5 eV is HSE06's by our DFT code. These values leave out spin–orbit coupling, which narrows the ground state's gap by 0.26 eV.", "As the Fermi level rises through the gap, the defect's charge goes from +1 to 0. (+1/0) is shallow: no deeper state of its electron was found, and a hydrogen-like model with a calculated band mass of 0.15 free-electron masses binds it by roughly 0.021 eV. No negative state was found to be stable in the gap.", "Counting from the valence-band top, the study from r²SCAN+rVV10's energies, in the same gap, has (+1/0) shallow, about 0.021 eV from the conduction-band bottom by a hydrogen-like model.", "At a charge of +1, it has 1 Se at 2.41 Å and 3 Te at 2.58 Å, where Zn had 1 Se at 2.44 Å and 3 Te at 2.59 Å.", "In HSE06 some of the charge is in a band at a charge of 0, so that state is left out.", "At a charge of −1 the extra electrons spread widely from each of the search's usual starting structures that settled in PBEsol, whose conduction band lies too low. So four distorted starting structures were relaxed again at a k-point where that band lies 0.48 eV higher. The lowest structure that kept those electrons localised was relaxed in r²SCAN+rVV10 at the usual k-point, and kept them there too.", "These further numbers aren't settled. A state at a charge of 0 isn't counted, since some of the charge is in a band. If it is counted, then by HSE06's own states, at +1 and 0, (+1/0) lies 0.74 eV inside the conduction band. The energy of so spread an electron depends on the cell. At its one k-point, the perfect crystal's lowest empty level lies 1.05 eV above the conduction-band bottom, and the electron gains up to 0.11 eV by exchange with itself.", "The remaining notes are on the crystal's structure and ground state.", "Another structure of this formula, one from Alexandria in space group I-42d, lies 22 meV per atom below the crystal."], "on_the_method": {"known_error": "Twenty donors' levels were 0.13 eV from measured ones on average, but the eight deeper than 0.1 eV were 0.3 off and the worst 1.2."}}, "run_times": {"this_property": ["Our DFT code, r²SCAN single point, 2 runs (4 atoms): 5 s (144 k-points) and 7 s (450 k-points) on 4 vCPUs (AMD EPYC).", "Our DFT code, r²SCAN single point with band energies, 2 runs (4 atoms, 144 k-points): 5 s (bands at 4 k-points) and 9 s (bands at 82 k-points) on 4 vCPUs (AMD EPYC).", "Our DFT code, HSE06 single point (4 atoms, 196 k-points): 19 s on 16 vCPUs (AMD EPYC).", "Our DFT code, r²SCAN single point with band energies (4 atoms, 240 k-points, bands at 4 k-points): 5 s on 4 vCPUs (AMD EPYC).", "Our DFT code, r²SCAN DFPT Γ-point phonons, permittivity and Born charges with their ground state (4 atoms, 288 k-points, 972-point k-mesh for the density and further k-points of its own for the field's response): 25 s on 16 vCPUs (AMD EPYC).", "pydefect, finite-size charge corrections, 13 runs: 2 to 3 s each on 4 vCPUs (AMD EPYC), summing to 27 s.", "Its runs, timed or not, include those on the perfect crystal, and the semilocal search for the defect's structures."]}}